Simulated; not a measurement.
{"formula": "CaFe4(PO4)4", "space_group": "P1", "property": "magnetic ordering temperature, exchange couplings and magnons", "method": {"name": "r²SCAN+U (U = 2.5 eV on Fe) fit to collinear orders' energies, with a classical Monte Carlo", "program": "The DFT code and UppASD 6.0.2", "known_error": "On oxides and fluorides with a U it was mostly too low, and came within a quarter of the measured ordering temperature for 7 of 9 in our first test but only 1 of 11 in a second, where it gave 0.1 to 2 times the measured one, and it was far too high for a ferromagnetic iodide."}, "notes": ["These values belong to the calculated collinear order, which may well not be the real one, and another order would have others.", "The couplings are from the energies of collinear orders, with the relaxed crystal held. 65 runs were made, in cells of up to 50 atoms. The k-meshes have 16 to 32 points.", "The model leaves out anisotropy, which can hold a collinear order against a small gain.", "The Curie–Weiss temperature is much rougher than an ordering temperature, and can have the wrong sign where couplings compete.", "A coupling's neighbours are the number of such pairs that an atom of its first site has, on average.", "With a U the couplings and magnons may still be too strong. Classical spins order too low, which can hide that in the temperature.", "An element's sites are numbered as they come in the structure.", "The remaining notes are on the crystal's structure and ground state.", "In our tests on oxides, the gap in r²SCAN with a U missed measured ones by 0.5 eV on average, and was about as often too wide as too narrow.", "r²SCAN+U can choose the wrong magnetic order, or give one to a crystal that really has none."], "caution": "Some of these results are doubtful; see the notes after them.", "structure": {"cell": {"a": 5.371, "b": 8.455, "c": 8.719, "alpha": 93.58, "beta": 93.69, "gamma": 102.97}, "sites": [["Ca", "1a", -0.0054, -0.0029, -0.0012], ["Fe", "1a", 0.2915, 0.6819, 0.0133], ["Fe", "1a", 0.3842, 0.2408, 0.4971], ["Fe", "1a", 0.7477, 0.7901, 0.5145], ["Fe", "1a", 0.7084, 0.3201, 0.0139], ["P", "1a", 0.1943, 0.3231, 0.1717], ["P", "1a", 0.2482, 0.852, 0.3388], ["P", "1a", 0.7403, 0.6687, 0.8386], ["P", "1a", 0.884, 0.1785, 0.6746], ["O", "1a", 0.0284, 0.7482, 0.8577], ["O", "1a", 0.1674, 0.2538, 0.6548], ["O", "1a", 0.1601, 0.4764, 0.0969], ["O", "1a", 0.1737, 0.8458, 0.1658], ["O", "1a", 0.3004, 0.0281, 0.4086], ["O", "1a", 0.325, 0.3682, 0.3361], ["O", "1a", 0.3512, 0.2256, 0.0761], ["O", "1a", 0.4889, 0.7829, 0.3579], ["O", "1a", 0.6107, 0.7915, 0.9272], ["O", "1a", 0.6435, 0.6485, 0.6661], ["O", "1a", 0.7182, 0.2749, 0.5876], ["O", "1a", 0.6636, 0.5065, 0.9074], ["O", "1a", 0.8209, 0.9992, 0.6102], ["O", "1a", 0.8423, 0.1802, 0.846], ["O", "1a", 0.922, 0.2115, 0.1684], ["O", "1a", 1.0317, 0.7477, 0.4204]], "relaxed_in": "r²SCAN+U (U = 2.5 eV on Fe)", "starting_structure": "a calculated one from the Alexandria database"}, "values": {"curie_temperature_K": null, "mean_field_temperature_K": null, "curie_weiss_temperature_K": -63, "model_keeps_the_order": false, "magnon_bandwidth_meV": null, "mean_spins_with_what_they_induce_μB": {"Fe1": 4.0, "Fe2": 5.0, "Fe3": 5.0, "Fe4": 4.0}, "chief_couplings": [{"pair": "Fe1–Fe4", "distance_Å": 3.86, "neighbours": 1, "spins": "opposed", "J_meV": -0.54}, {"pair": "Fe1–Fe4", "distance_Å": 4.18, "neighbours": 1, "spins": "opposed", "J_meV": 0.14}, {"pair": "Fe1–Fe4", "distance_Å": 5.36, "neighbours": 1, "spins": "opposed", "J_meV": -0.01}, {"pair": "Fe1–Fe4", "distance_Å": 6.82, "neighbours": 1, "spins": "opposed", "J_meV": -0.01}, {"pair": "Fe2–Fe3", "distance_Å": 4.53, "neighbours": 1, "spins": "opposed", "J_meV": -7.25}, {"pair": "Fe2–Fe3", "distance_Å": 4.6, "neighbours": 1, "spins": "opposed", "J_meV": -0.03}, {"pair": "Fe2–Fe3", "distance_Å": 4.66, "neighbours": 1, "spins": "opposed", "J_meV": -6.75}, {"pair": "Fe2–Fe4", "distance_Å": 4.68, "neighbours": 1, "spins": "parallel", "J_meV": 0.18}, {"pair": "Fe2–Fe4", "distance_Å": 4.68, "neighbours": 1, "spins": "parallel", "J_meV": 0.04}, {"pair": "Fe2–Fe4", "distance_Å": 5.55, "neighbours": 1, "spins": "parallel", "J_meV": -1.04}, {"pair": "Fe2–Fe4", "distance_Å": 6.06, "neighbours": 1, "spins": "parallel", "J_meV": -0.16}, {"pair": "Fe1–Fe3", "distance_Å": 4.8, "neighbours": 1, "spins": "parallel", "J_meV": 0.17}, {"pair": "Fe1–Fe3", "distance_Å": 5.16, "neighbours": 1, "spins": "parallel", "J_meV": -0.1}, {"pair": "Fe1–Fe3", "distance_Å": 5.32, "neighbours": 1, "spins": "parallel", "J_meV": -0.19}, {"pair": "Fe1–Fe3", "distance_Å": 5.55, "neighbours": 1, "spins": "parallel", "J_meV": -0.51}, {"pair": "Fe1–Fe1", "distance_Å": 5.37, "neighbours": 2, "spins": "parallel", "J_meV": -0.34}, {"pair": "Fe2–Fe2", "distance_Å": 5.37, "neighbours": 2, "spins": "parallel", "J_meV": -2.47}, {"pair": "Fe3–Fe3", "distance_Å": 5.37, "neighbours": 2, "spins": "parallel", "J_meV": -2.33}, {"pair": "Fe4–Fe4", "distance_Å": 5.37, "neighbours": 2, "spins": "parallel", "J_meV": -0.45}, {"pair": "Fe1–Fe2", "distance_Å": 5.87, "neighbours": 1, "spins": "opposed", "J_meV": -1.34}, {"pair": "Fe1–Fe2", "distance_Å": 6.05, "neighbours": 1, "spins": "opposed", "J_meV": -1.78}, {"pair": "Fe1–Fe2", "distance_Å": 6.7, "neighbours": 1, "spins": "opposed", "J_meV": -0.01}, {"pair": "Fe1–Fe2", "distance_Å": 7.2, "neighbours": 1, "spins": "opposed", "J_meV": -0.01}, {"pair": "Fe1–Fe2", "distance_Å": 7.51, "neighbours": 1, "spins": "opposed", "J_meV": -0.01}, {"pair": "Fe3–Fe4", "distance_Å": 6.06, "neighbours": 1, "spins": "opposed", "J_meV": -2.36}, {"pair": "Fe3–Fe4", "distance_Å": 6.1, "neighbours": 1, "spins": "opposed", "J_meV": -1.82}, {"pair": "Fe3–Fe4", "distance_Å": 7.07, "neighbours": 1, "spins": "opposed", "J_meV": 0.01}, {"pair": "Fe3–Fe4", "distance_Å": 7.12, "neighbours": 1, "spins": "opposed", "J_meV": -0.03}]}, "ground_state": {"method": "r²SCAN+U", "program": "dft", "energy_above_hull_meV_per_atom": 74, "magnetic_order": "ferrimagnetic"}, "notes_on_the_results": {"notes": ["They are fitted to E = −Σ J e·e over pairs of unit vectors, so a positive J favours parallel spins. There are 35 couplings, out to 7.8 Å, which take in those of longer bonds. Of the couplings, 7 are too small to tell from none, and taken as none. The fit has no separate term for one bond within that reach, at 7.73 Å, so its coupling is either missing or taken in by others. The fit misses the energies by 0.00 meV per spin, where those energies span 11 meV per spin. One of the orders lies 0.35 meV per spin below the calculated order.", "All of one atom's couplings add up to: Fe1 +2.26, Fe2 +11.3, Fe3 +12.9, Fe4 +2.74 meV. In such a sum each counts as positive where it favours this order. In the model, parallel spins lie 11 meV per spin above this order, with the structure held.", "Cooled in UppASD, the model ends in a spiral or canted state, 0.79 meV per spin below this order. That gain is 17.9% of the cooled state's energy. In that state the Fe2–Fe3 pairs at 4.53 Å that are opposed in this order have a mean cosine of −0.53, and the Fe2–Fe2 pairs at 5.37 Å that are parallel in this order have a mean cosine of −0.31.", "In a classical Monte Carlo (UppASD) the cooled state orders at 13 K, against 44 K in mean field. Since that state isn't the collinear order that was calculated, neither of its temperatures is given as a value.", "With the same couplings, quantum spins that all had one S would have mean-field and Curie–Weiss temperatures (S + 1)/S times as large as these classical ones. But the model's moments differ in size, and if the real spins do too, no such factor holds.", "The remaining notes are on the crystal's structure and ground state.", "The crystal's relaxation moved far from the starting structure.", "Its opposed Fe moments are equal, as in an antiferromagnet, and it counts as ferrimagnetic only because no symmetry relates their sites."]}, "run_times": {"this_property": ["r²SCAN+U single point, 65 runs (spin-polarised): from 22 s (25 atoms, 32 k-points) to 66 s (50 atoms, 16 k-points) on 16 vCPUs (AMD EPYC), summing to 40 min.", "UppASD, classical Heisenberg Monte Carlo temperature scan with the model's ground state (4 spins and 28 couplings per cell, supercells of some thousands of spins): 25 s on 16 vCPUs (Intel Xeon).", "Together these used 11 vCPU-hours."]}}